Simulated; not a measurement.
{"formula": "Sr2YbAmO6", "space_group": "P2_1/c", "property": "orbital make-up of the electronic states", "method": {"name": "r²SCAN, with Löwdin's projections of the states", "program": "our DFT code", "known_error": "In our tests on 61 crystals, our DFT code and VASP agreed within 0.05 eV on a centre and 1 point on a share nine times in ten, but another choice of orbitals often changes a share by 10 to 60% of itself, and typically moves a centre by 0.1 eV, or by 0.3 for an early metal's d and 0.7 for a metal's p."}, "notes": ["Our DFT code projects the states on free atoms' orbitals, made orthogonal by Löwdin's method, and our own script averages over energy, so counts and shares are approximate.", "A shell's centre is the mean energy of the middle 80% of its filled states, over all its element's atoms, and its marks are the means around their 10% and 90% points. Its count includes its share of the bonds, so a formally empty shell has one too.", "What a shell has below the lowest energy that is counted, as in the 2s bands of N, O and F, is left out, so its count can be short.", "Energies are from the valence-band top, and states are counted down to −12 eV. A shell may have gaps between its marks, so its centre is a mean and needn't be a level. Weight in a distant band can pull a mark far out, and the centre too.", "In reality the 5f states of Am are much changed by spin–orbit coupling and by correlation, which are left out, so their figures are only a rough guide.", "The shares of the highest filled and the lowest empty state are means over any states that are degenerate with them. Those within 0.3 eV can differ, since a flatter band nearby can outweigh that state.", "The rest of the states lies in shells that aren't named, such as most elements' outer s, or in no orbital, as between the atoms. Most metals' empty p shells aren't projected on, so their neighbours' counts and shares take in part of that weight.", "The empty d shell of Sr is projected on for the shares, and not for the counts.", "The d shells of Sr, Yb and Am are wide enough to take in part of the neighbours' states, so their weight in the filled states can be too high.", "These states are calculated without spin–orbit coupling, which would split Yb 4f.", "The remaining notes are on the crystal's structure and ground state.", "Nearly all the compounds of Am from which the hull is built are copies of like elements' compounds, so a missing competing phase is likelier than usual.", "r²SCAN binds trivalent Yb too weakly, by about 0.6 eV for each Yb atom beyond its usual error, and divalent YbCl₂ by 0.4, in our tests against measurement. It also puts Yb's filled 4f levels too high, which narrows the gap of a compound of divalent Yb or closes it.", "A partly filled 5f shell has several states in r²SCAN, and a calculation can end in one that is up to 0.1 eV per atom above the lowest, with another gap and another ranking of the magnetic orders. In our tests against measurement, r²SCAN bound trivalent americium too weakly, by about 0.8 eV for each Am atom, and tetravalent by 0.4. So it can make americium divalent where it really isn't.", "The ground state's moments on americium are the spins alone, without the orbital moments that spin–orbit coupling brings. In trivalent americium, the usual kind, the orbital moment cancels the spin, so americium may really have no moment.", "r²SCAN puts the filled 5f levels of americium too high and the empty ones too low, so the real gap may be much wider than r²SCAN's, as it was by 1.5 to 2 eV in our tests of three dioxides.", "r²SCAN can choose the wrong magnetic order, or give one to a crystal that really has none."], "structure": {"cell": {"a": 5.901, "b": 5.994, "c": 10.253, "beta": 125.21}, "sites": [["Sr", "4e", 0.239, 0.0417, 0.7495], ["Yb", "2a", 0, 0, 0], ["Am", "2d", 0.5, 0, 0.5], ["O", "4e", 0.1652, 0.2034, 0.4524], ["O", "4e", 0.2461, 0.7124, 0.4484], ["O", "4e", 0.3476, 0.0332, 0.2551]], "relaxed_in": "r²SCAN", "starting_structure": "a guess, made by putting other elements into another crystal's structure, with its cell estimated from like compounds, by learned potentials and a fit to DFT's volumes"}, "values": {"filled_shells": {"Yb 5d": {"electrons_per_atom": 1.2, "centre_eV": -2.98, "lower_mark_eV": -3.8, "upper_mark_eV": -1.7}, "Yb 4f": {"electrons_per_atom": 13.0, "centre_eV": -1.44, "lower_mark_eV": -2.6, "upper_mark_eV": -0.4}, "Am 6d": {"electrons_per_atom": 1.5, "centre_eV": -3.32, "lower_mark_eV": -3.9, "upper_mark_eV": -2.3}, "Am 5f": {"electrons_per_atom": 5.8, "centre_eV": -1.26, "lower_mark_eV": -2.9, "upper_mark_eV": -0.2}, "O 2p": {"electrons_per_atom": 4.9, "centre_eV": -2.38, "lower_mark_eV": -3.7, "upper_mark_eV": -1.0}}, "shares_within_0.3_eV_of_the_valence_band_top_percent": {"Am 5f": 46, "O 2p": 31, "Yb 4f": 19, "Sr 4d": 2, "Yb 5d": 1, "the rest": 2}, "shares_within_0.3_eV_of_the_conduction_band_bottom_percent": {"Yb 4f": 87, "O 2p": 7, "Am 5f": 4, "the rest": 1}, "shares_of_the_highest_filled_state_percent": {"Am 5f": 38, "O 2p": 37, "Yb 4f": 22, "Sr 4d": 1, "the rest": 2}, "shares_of_the_lowest_empty_state_percent": {"Yb 4f": 90, "O 2p": 6, "Am 5f": 2, "the rest": 1}}, "ground_state": {"method": "r²SCAN", "program": "our DFT code", "energy_above_hull_meV_per_atom": 0, "magnetic_order": "antiferromagnetic"}, "run_times": {"this_property": ["Our DFT code, r²SCAN single point with density of states, 2 runs (40 atoms, 4×4×4 k-mesh, 448-point k-mesh for the density of states, spin-polarised): 15 to 28 min each on 16 vCPUs.", "Of these, the runs added for the analysis of the shells (methods run: r²SCAN) used 7.3 vCPU-hours.", "Of these, the runs added for the analysis of the band edges (methods run: r²SCAN) used 4.0 vCPU-hours.", "A calculation may also rest on runs that weren't added for it."]}}